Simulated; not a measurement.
{"formula": "SiTe2", "space_group": "I-42d", "property": "Seebeck coefficient against doping and temperature", "of": {"carriers": "electrons"}, "method": {"name": "Boltzmann equation at a constant relaxation time, on r²SCAN's bands with spin–orbit coupling and without rVV10", "program": "The DFT code and BoltzTraP2 26.3.1", "known_error": "In our only tests with gaps over 1 eV in r²SCAN, on three oxides and TiCoSb, whose gaps reach 2.2 eV, it fell short of all 14 measured coefficients, typically by a third."}, "notes": ["BoltzTraP2 interpolated the bands from 202 k-points that symmetry leaves distinct, and misses further points near the edges by about 2 meV.", "Each mass is that of one parabolic band with as many electrons and the same conductivity or Seebeck coefficient. Those are of the electrons alone, and count the undoped crystal's own among them.", "The values without an axis are for grains of all orientations side by side.", "While one sign of carrier conducts, the coefficient depends on how the relaxation time changes with energy, and not on its length. The second set of values has scattering in proportion to the density of states, which in doped crystals missed measurements by more, nearly always falling short, and sometimes had the wrong sign.", "The highest power factor is sought among the dopings of 10¹⁷ to 10²¹ per cm³ that give the coefficient the carriers' own sign, and leave the Fermi level within 0.5 eV of the gap.", "Doping only moves the Fermi level in the static crystal's bands, which is crude at 10²¹ per cm³. Phonon drag and polarons are left out, and whether the crystal can be so doped or so heated isn't calculated.", "The remaining notes are on the crystal's structure and ground state.", "Without spin–orbit coupling, a narrow gap in r²SCAN+rVV10 of a compound of Sb, Te, Hg or Tl can be too wide as well as too narrow.", "With spin–orbit coupling a gap in r²SCAN+rVV10 is usually too narrow, so it needn't be nearer the real one than the gap without."], "caution": "Some of these results are doubtful; see the notes after them.", "structure": {"cell": {"a": 6.337, "c": 9.912}, "sites": [["Si", "4a", 0, 0, 0], ["Te", "8d", 0.2403, 0.25, 0.125]], "relaxed_in": "r²SCAN+rVV10", "starting_structure": "a calculated one from the Open Quantum Materials Database"}, "values": {"net_doping_per_cm3": [1e+18, 1e+19, 1e+20, 1e+21], "seebeck_coefficient_microvolt_per_K": {"300 K": [-455, -265, -107, -26], "600 K": [-557, -361, -177, -53], "900 K": [-594, -416, -226, -80]}, "seebeck_coefficient_with_scattering_by_density_of_states_microvolt_per_K": {"300 K": [-373, -194, -71, -3], "600 K": [-490, -296, -125, -8], "900 K": [-527, -351, -165, -18]}, "seebeck_coefficient_by_axis_microvolt_per_K": {"a": {"300 K": [-456, -265, -105, -27], "600 K": [-555, -359, -175, -53], "900 K": [-591, -414, -224, -81]}, "c": {"300 K": [-453, -265, -111, -25], "600 K": [-561, -364, -180, -52], "900 K": [-600, -419, -228, -79]}}, "conductivity_over_relaxation_time_1e18_per_ohm_m_s": {"300 K": [0.054, 0.52, 5.0, 38], "600 K": [0.05, 0.49, 4.8, 36], "900 K": [0.047, 0.46, 4.5, 34]}, "conductivity_over_relaxation_time_by_axis_1e18_per_ohm_m_s": {"a": {"300 K": [0.049, 0.48, 4.5, 34], "600 K": [0.045, 0.45, 4.3, 32], "900 K": [0.043, 0.42, 4.0, 30]}, "c": {"300 K": [0.063, 0.61, 5.9, 46], "600 K": [0.058, 0.58, 5.7, 44], "900 K": [0.057, 0.55, 5.4, 42]}}, "undoped_seebeck_coefficient_microvolt_per_K": {"600 K": -97, "900 K": -122}, "undoped_seebeck_coefficient_with_scattering_by_density_of_states_microvolt_per_K": {"600 K": 97, "900 K": -58}, "undoped_seebeck_coefficient_by_axis_microvolt_per_K": {"a": {"600 K": -100, "900 K": -80}, "c": {"600 K": -93, "900 K": -191}}, "undoped_conductivity_over_relaxation_time_1e18_per_ohm_m_s": {"600 K": 0.00019, "900 K": 0.01}, "undoped_conductivity_over_relaxation_time_by_axis_1e18_per_ohm_m_s": {"a": {"600 K": 0.00017, "900 K": 0.0095}, "c": {"600 K": 0.00023, "900 K": 0.011}}, "undoped_carriers_of_each_sign_per_cm3": {"600 K": 2100000000000000.0, "900 K": 1.3e+17}, "fermi_level_above_the_conduction_band_bottom_eV": {"300 K": [-0.07, 0.0, 0.1, 0.38], "600 K": [-0.2, -0.08, 0.07, 0.37], "900 K": [-0.35, -0.17, 0.03, 0.35]}, "conductivity_mass_in_electron_masses": {"300 K": [0.52, 0.54, 0.57, 0.75], "600 K": [0.57, 0.57, 0.59, 0.77], "900 K": [0.61, 0.61, 0.63, 0.83]}, "seebeck_mass_in_electron_masses": {"300 K": [0.74, 0.77, 0.84, 0.87], "600 K": [0.82, 0.83, 0.84, 0.89], "900 K": [0.85, 0.85, 0.86, 0.93]}, "highest_power_factor_over_relaxation_time_1e10_W_per_m_K2_s": {"300 K": 5.8, "600 K": 16, "900 K": 27}, "doping_at_that_power_factor_per_cm3": {"300 K": 8e+19, "600 K": 2e+20, "900 K": 3e+20}, "seebeck_coefficient_at_that_power_factor_microvolt_per_K": {"300 K": -123, "600 K": -137, "900 K": -145}, "gap_of_these_bands_eV": 1.02}, "ground_state": {"method": "r²SCAN+rVV10", "program": "dft", "energy_above_hull_meV_per_atom": 3, "magnetic_order": "none"}, "notes_on_the_results": {"notes": ["The undoped crystal's own electrons and holes change the coefficient by 10 μV/K or more up to 10¹⁸ per cm³ at 900 K, and the second set's often at heavier doping and lower temperature too. Those values hang on the gap, and on giving electrons and holes the same relaxation time. r²SCAN usually makes a gap too narrow. HSE06 gives these bands a gap of 1.35 eV.", "The bands have a gap of 1.02 eV, against a gap of 1.20 eV without spin–orbit coupling.", "Within 0.3 eV of their bottom, the conduction bands have minima at a point near k = (0, 0, 0.92) (2 valleys). Here k is in the reciprocal axes of the conventional cell. Valleys with a barrier of under 15 meV between them count as one.", "The undoped values hang on the gap, and the coefficient above all on the assumption that electrons and holes have the same relaxation time. At 600 K the two sets disagree even in its sign, so the bands alone don't settle it. At 600 K they hold only for a perfect crystal, since a real one's defects can outnumber so few carriers. At 300 K the gap is too wide for the sums to give them."]}, "run_times": {"this_property": ["r²SCAN single point, 2 runs (6 atoms): 6 s (75 k-points) and 10 s (200 k-points) on 4 vCPUs (AMD EPYC).", "r²SCAN single point with band energies, 3 runs (6 atoms, 75 k-points): from 8 s (bands at 19 k-points) to 14 s (bands at 59 k-points) on 4 vCPUs (AMD EPYC), summing to 30 s.", "r²SCAN+SOC single point with band energies, 3 runs (6 atoms, 75 k-points): from 15 s (bands at 27 k-points) to 23 s (bands at 113 k-points) on 16 vCPUs (Intel Xeon), summing to 57 s.", "r²SCAN+SOC single point with band energies (6 atoms, 75 k-points, bands at 6 k-points): 28 s on 4 vCPUs (Intel Xeon).", "BoltzTraP2, band interpolation and Boltzmann transport (6 atoms, 10 bands, 202 irreducible k-points): 9 s on 4 vCPUs (AMD EPYC).", "BoltzTraP2, band interpolation and search for valleys (6 atoms, 10 bands, 202 irreducible k-points): 8 s on 4 vCPUs (AMD EPYC).", "Together these used 21 vCPU-minutes."]}}